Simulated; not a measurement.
{"formula": "Na2GaCrO4", "space_group": "P2/m", "property": "electric field gradients and quadrupole couplings", "method": {"name": "r²SCAN+U (U = 1 eV on Cr)", "program": "dft", "known_error": "In our tests on 74 crystals, none a known magnet or with a U, 83 quadrupole couplings lay typically 10% from the measured ones, but small ones can be far off, and in four salts with nearly degenerate d orbitals Fe's Mössbauer splittings were mostly 1.6 to 3 times too large."}, "notes": ["The gradients are for atoms at rest. Vzz is the tensor's principal value of largest size. A coupling is the size of eQVzz/h, for the isotope's tabulated quadrupole moment Q (Stone, IAEA, INDC(NDS)-0833, 2021). A site's number counts its element's sites in the structure's order.", "The gradients are those of the magnetic state, whose order, uneven filling of the orbitals or slight distortion can give a site a gradient or an asymmetry that the structure's symmetry forbids. Where it makes a site's atoms differ, the largest is given. An NQR line leaves out the hyperfine field of that order, which would split it.", "The remaining notes are on the crystal's structure and ground state.", "In our tests on oxides, the gap in r²SCAN with a U missed measured ones by 0.5 eV on average, and was about as often too wide as too narrow.", "r²SCAN+U can choose the wrong magnetic order, or give one to a crystal that really has none."], "values": {"sites": {"Na1": {"Vzz_1e21_V_per_m2": -1.27, "asymmetry": 0.03, "isotope": "23Na", "quadrupole_coupling_size_MHz": 3.19, "highest_NQR_line_MHz": 1.6}, "Na2": {"Vzz_1e21_V_per_m2": -1.25, "asymmetry": 0.01, "isotope": "23Na", "quadrupole_coupling_size_MHz": 3.14, "highest_NQR_line_MHz": 1.57}, "Ga": {"Vzz_1e21_V_per_m2": 2.31, "asymmetry": 0.03, "Vzz_axis": "at 58° to its shortest bond (to O)", "isotope": "69Ga", "quadrupole_coupling_size_MHz": 9.54, "highest_NQR_line_MHz": 4.77}, "Cr": {"Vzz_1e21_V_per_m2": 0.91, "asymmetry": 0.43, "isotope": "53Cr", "quadrupole_coupling_size_MHz": 3.31, "highest_NQR_line_MHz": 1.71}, "O1": {"Vzz_1e21_V_per_m2": -2.28, "asymmetry": 0.34, "isotope": "17O", "quadrupole_coupling_size_MHz": 1.41, "highest_NQR_line_MHz": 0.414}, "O2": {"Vzz_1e21_V_per_m2": -1.9, "asymmetry": 0.41, "isotope": "17O", "quadrupole_coupling_size_MHz": 1.18, "highest_NQR_line_MHz": 0.342}}}, "structure": {"cell": {"a": 5.177, "b": 2.974, "c": 5.572, "beta": 107.95}, "sites": [["Na", "1a", 0, 0, 0], ["Na", "1e", 0.5, 0.5, 0], ["Ga", "1f", 0, 0.5, 0.5], ["Cr", "1g", 0.5, 0, 0.5], ["O", "2m", 0.2323, 0, 0.6982], ["O", "2n", 0.2661, 0.5, 0.3015]], "relaxed_in": "r²SCAN+U (U = 1 eV on Cr)", "starting_structure": "a calculated one from the Alexandria database"}, "ground_state": {"method": "r²SCAN+U", "program": "dft", "energy_above_hull_meV_per_atom": 10, "magnetic_order": "antiferromagnetic"}, "notes_on_the_results": {"notes": ["By Löwdin's projections, Ga's p orbital along the axis of Vzz holds 0.46 electrons, and the two across it 0.46 each on average. These counts move charge from anions to cations, so they compare only between sites with like neighbours, and to about 0.03 electron. In our tests an imbalance of under 0.2 electron followed the gradient poorly."]}, "run_times": {"this_property": ["r²SCAN+U single point with electric field gradients (16 atoms, 288 k-points, spin-polarised): 24 s on 16 vCPUs (Intel Xeon).", "r²SCAN+U single point (16 atoms, 288 k-points, spin-polarised): 28 s on 16 vCPUs (Intel Xeon).", "Together these used 14 vCPU-minutes."]}}